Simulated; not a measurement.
{"formula": "C4H8BF4N5", "space_group": "P-1", "property": "electric field gradients and quadrupole couplings", "method": {"name": "r²SCAN+rVV10", "program": "dft", "known_error": "In our tests on 74 crystals, 83 quadrupole couplings of various elements lay typically 10% from the measured ones, and within 25% four times in five, though small ones can be far off."}, "notes": ["The gradients are for atoms at rest. Vzz is the tensor's principal value of largest size. A coupling is the size of eQVzz/h, for the isotope's tabulated quadrupole moment Q (Stone, IAEA, INDC(NDS)-0833, 2021). A site's number counts its element's sites in the structure's order.", "Our tests had no ²H, and no ¹⁴N in a molecule. Where water or a CH₃, NH₃ or NH₄ group turns, a measured coupling is an average, and can be far smaller.", "The remaining notes are on the crystal's structure and ground state.", "In a crystal of molecules, the gap in r²SCAN+rVV10 was typically 35 to 45% narrower than by G₀W₀ in our tests."], "caution": "Some of these results are doubtful; see the notes after them.", "values": {"sites": {"C1": {"Vzz_1e21_V_per_m2": 2.48, "asymmetry": 0.9}, "C2": {"Vzz_1e21_V_per_m2": 3.84, "asymmetry": 0.89}, "C3": {"Vzz_1e21_V_per_m2": 1.31, "asymmetry": 0.23}, "C4": {"Vzz_1e21_V_per_m2": 2.98, "asymmetry": 0.26}, "H1": {"Vzz_1e21_V_per_m2": 2.8, "asymmetry": 0.07, "isotope": "2H", "quadrupole_coupling_size_MHz": 0.194, "highest_NQR_line_MHz": 0.149}, "H2": {"Vzz_1e21_V_per_m2": 2.87, "asymmetry": 0.21, "isotope": "2H", "quadrupole_coupling_size_MHz": 0.198, "highest_NQR_line_MHz": 0.159}, "H3": {"Vzz_1e21_V_per_m2": 3.29, "asymmetry": 0.17, "isotope": "2H", "quadrupole_coupling_size_MHz": 0.228, "highest_NQR_line_MHz": 0.18}, "H4": {"Vzz_1e21_V_per_m2": 2.76, "asymmetry": 0.03, "isotope": "2H", "quadrupole_coupling_size_MHz": 0.191, "highest_NQR_line_MHz": 0.145}, "H5": {"Vzz_1e21_V_per_m2": 2.82, "asymmetry": 0.06, "isotope": "2H", "quadrupole_coupling_size_MHz": 0.195, "highest_NQR_line_MHz": 0.149}, "H6": {"Vzz_1e21_V_per_m2": 3.41, "asymmetry": 0.17, "isotope": "2H", "quadrupole_coupling_size_MHz": 0.236, "highest_NQR_line_MHz": 0.187}, "H7": {"Vzz_1e21_V_per_m2": 3.44, "asymmetry": 0.15, "isotope": "2H", "quadrupole_coupling_size_MHz": 0.238, "highest_NQR_line_MHz": 0.187}, "H8": {"Vzz_1e21_V_per_m2": 2.92, "asymmetry": 0.2, "isotope": "2H", "quadrupole_coupling_size_MHz": 0.202, "highest_NQR_line_MHz": 0.161}, "B": {"Vzz_1e21_V_per_m2": 0.148, "asymmetry": 0.85, "Vzz_axis": "at 80° to its shortest bond (to F)", "isotope": "11B", "quadrupole_coupling_size_MHz": 0.145, "highest_NQR_line_MHz": 0.081}, "N1": {"Vzz_1e21_V_per_m2": -6.03, "asymmetry": 0.35, "isotope": "14N", "quadrupole_coupling_size_MHz": 2.98, "highest_NQR_line_MHz": 2.5}, "N2": {"Vzz_1e21_V_per_m2": -6.63, "asymmetry": 0.78, "isotope": "14N", "quadrupole_coupling_size_MHz": 3.28, "highest_NQR_line_MHz": 3.1}, "N3": {"Vzz_1e21_V_per_m2": -6.99, "asymmetry": 0.39, "isotope": "14N", "quadrupole_coupling_size_MHz": 3.46, "highest_NQR_line_MHz": 2.93}, "N4": {"Vzz_1e21_V_per_m2": -6.57, "asymmetry": 0.53, "isotope": "14N", "quadrupole_coupling_size_MHz": 3.25, "highest_NQR_line_MHz": 2.86}, "N5": {"Vzz_1e21_V_per_m2": -5.86, "asymmetry": 0.43, "isotope": "14N", "quadrupole_coupling_size_MHz": 2.9, "highest_NQR_line_MHz": 2.49}, "F1": {"Vzz_1e21_V_per_m2": 14.1, "asymmetry": 0.09}, "F2": {"Vzz_1e21_V_per_m2": 14.2, "asymmetry": 0.16}, "F3": {"Vzz_1e21_V_per_m2": 14.1, "asymmetry": 0.08}, "F4": {"Vzz_1e21_V_per_m2": 14.8, "asymmetry": 0.04}}}, "structure": {"cell": {"a": 6.703, "b": 8.257, "c": 8.269, "alpha": 62.7, "beta": 84.5, "gamma": 81.68}, "sites": [["C", "2i", 0.0175, 0.282, 0.4325], ["C", "2i", 0.1316, 0.8325, 0.7356], ["C", "2i", 0.1213, 0.8619, 0.8998], ["C", "2i", 0.2677, 0.8566, 0.4638], ["H", "2i", -0.0349, 0.8912, 0.9375], ["H", "2i", 0.12, 0.3081, 0.1768], ["H", "2i", 0.1723, 0.3759, 0.5618], ["H", "2i", 0.1863, 0.7374, 1.0137], ["H", "2i", 0.2068, 0.9737, 0.8755], ["H", "2i", 0.2765, 0.4089, 0.349], ["H", "2i", 0.4198, 0.8923, 0.2278], ["H", "2i", 0.5213, 0.9814, 0.3552], ["B", "2i", 0.3536, 0.3681, 0.8705], ["N", "2i", 0.0138, 0.2572, 0.2798], ["N", "2i", 0.124, 0.7749, 0.4371], ["N", "2i", 0.1676, 0.3607, 0.4473], ["N", "2i", 0.2735, 0.8918, 0.6103], ["N", "2i", 0.4135, 0.9146, 0.3389], ["F", "2i", 0.1802, 0.366, 0.7884], ["F", "2i", 0.2919, 0.4253, 1.0064], ["F", "2i", 0.4552, 0.1911, 0.9506], ["F", "2i", 0.5235, 0.5099, 0.2606]], "relaxed_in": "r²SCAN+rVV10", "starting_structure": "a measured one from the Crystallography Open Database"}, "ground_state": {"method": "r²SCAN+rVV10", "program": "dft", "energy_above_hull_meV_per_atom": 63, "magnetic_order": "none"}, "notes_on_the_results": {"notes": ["By Löwdin's projections, B's p orbital along the axis of Vzz holds 0.51 electrons, and the two across it 0.51 each on average. These counts move charge from anions to cations, so they compare only between sites with like neighbours, and to about 0.03 electron. In our tests an imbalance of under 0.2 electron followed the gradient poorly.", "Where the asymmetry is near 1, Vzz's sign and axis say little.", "The remaining notes are on the crystal's structure and ground state.", "Its volume ends 9% smaller than in the measured structure from which it began. The calculation leaves out thermal and zero-point expansion."]}, "run_times": {"this_property": ["r²SCAN+rVV10 single point with electric field gradients (44 atoms, 120 k-points): 23 s on 16 vCPUs (Intel Xeon).", "r²SCAN+rVV10 single point (44 atoms, 120 k-points): 36 s on 16 vCPUs (Intel Xeon).", "Together these used 16 vCPU-minutes."]}}